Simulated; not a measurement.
{"formula": "Sr2Rh2Cd", "space_group": "Immm", "property": "plasma frequency and Fermi velocity", "method": {"name": "r²SCAN", "program": "The DFT code and BoltzTraP2 26.3.1", "known_error": "In our tests on 28 metals, its plasma frequencies missed the measured ones by 13% in the median and were mostly too high, most of all in the magnets Fe and FeSn, at 1.7 and 2.6 times the measured."}, "notes": ["BoltzTraP2 interpolated the bands from 1976 irreducible k-points. The sums over the Fermi surface are at 300 K, without spin–orbit coupling. The plasma frequency is Drude's, unscreened. All electrons are taken to have one mean free path λ, which isn't calculated. Correlations that make electrons heavier are left out."], "values": {"plasma_frequency_eV": 3.42, "rms_fermi_velocity_1e5_m_per_s": 4.38, "resistivity_times_mean_free_path_1e-16_ohm_m2": 20.2, "lowest_plasma_frequency_eV": 2.68, "highest_plasma_frequency_eV": 4.26, "resistivity_times_mean_free_path_along_best_axis_1e-16_ohm_m2": 13.8, "resistivity_times_mean_free_path_along_worst_axis_1e-16_ohm_m2": 29.6}, "structure": {"cell": {"a": 4.466, "b": 5.879, "c": 9.148}, "sites": [["Sr", "4i", 0, 0, 0.2966], ["Rh", "4g", 0, 0.2776, 0], ["Cd", "2b", 0, 0.5, 0.5]], "relaxed_in": "r²SCAN", "starting_structure": "a calculated one from the Alexandria database"}, "ground_state": {"method": "r²SCAN", "program": "dft", "energy_above_hull_meV_per_atom": 0, "magnetic_order": "none"}, "notes_on_the_results": {"notes": ["The plasma frequency is 4.26 eV along b, 3.11 along a and 2.68 along c, with a root mean square of 3.42. On their own k-mesh, these sums have 0.56 states per eV and atom at the Fermi level.", "The resistivity times λ is 13.8 × 10⁻¹⁶ Ω m² along b, 23.9 along a and 29.6 along c, with a harmonic mean of 20.2."]}, "run_times": {"this_property": ["r²SCAN single point with band energies, 2 runs (5 atoms, 432 k-points): 8 s (bands at 120 k-points) and 8 s (bands at 283 k-points) on 4 vCPUs (AMD EPYC).", "r²SCAN single point with band energies, 5 runs (5 atoms, 432 k-points): from 5 s (bands at 320 k-points) to 9 s (bands at 1,976 k-points) on 16 vCPUs (AMD EPYC), summing to 33 s.", "BoltzTraP2, band interpolation and Boltzmann transport, 4 runs (5 atoms, 5 bands): from 9 s (120 irreducible k-points) to 30 s (1,976 irreducible k-points) on 4 vCPUs (AMD EPYC), summing to 61 s.", "Together these used 14 vCPU-minutes."]}}